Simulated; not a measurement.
{"material": "amorphous Ge₃₄As₁₀Se₃₀Te₂₆", "nominal_atomic_percent": {"As": 10.0, "Ge": 34.0, "Se": 30.0, "Te": 26.0}, "how_its_cells_were_made": "A learned potential (a NEP) cooled 6 melts of about 100 atoms (starting temperature 1200 K) at 0.7 K/ps, under 0.3 GPa, and another, PET-MAD, annealed them. VASP, in r²SCAN+rVV10 without spin, then relaxed each glass's atoms and volume at 0 K. The melts were cooled under a load, which was chosen to bring six trial glasses near their measured densities. So fast a quench leaves more disorder than a real glass has, and the composition may really crystallise or unmix.", "cell": "Number 6 of 6. One cell's values scatter about the glass's.", "atoms_in_the_cell": {"As": 10, "Ge": 34, "Se": 30, "Te": 26}, "structure": {"method": "A learned potential's quench, last relaxed in r²SCAN+rVV10 by our DFT code.", "cubic_cell_side_angstrom": 14.438, "positions_angstrom": {"As": [[1.05, 8.22, 2.15], [0.65, 14.3, 6.34], [7.31, 14.14, 7.16], [2.2, 7.38, 0.03], [0.12, 6.13, 8.93], [2.54, 9.88, 14.13], [8.89, 4.43, 3.89], [11.59, 8.92, 9.31], [8.58, 6.52, 0.46], [11.09, 1.95, 10.87]], "Ge": [[6.78, 2.14, 7.33], [7.98, 9.28, 6.21], [4.33, 7.82, 6.43], [9.22, 5.38, 6.12], [0.06, 3.16, 12.5], [0.6, 10.82, 5.33], [11.94, 0.38, 6.77], [12.61, 4.39, 5.63], [12.64, 9.88, 13.11], [2.52, 0.29, 10.74], [13.88, 8.21, 10.08], [7.97, 9.59, 10.44], [12.59, 4.55, 1.1], [9.71, 6.42, 2.7], [6.54, 13.41, 0.97], [4.26, 1.34, 5.02], [6.62, 7.4, 3.88], [0.36, 2.87, 8.99], [14.07, 11.85, 8.61], [5.91, 13.87, 13.06], [0.76, 1.96, 2.75], [9.31, 12.43, 11.37], [9.55, 3.34, 13.57], [9.06, 12.89, 2.93], [3.36, 0.7, 1.04], [1.71, 6.98, 4.22], [4.31, 12.24, 12.12], [6.09, 14.25, 9.36], [5.11, 7.06, 10.32], [12.03, 12.2, 4.9], [11.01, 3.2, 4.13], [2.21, 5.67, 10.15], [12.0, 11.08, 1.52], [8.28, 5.84, 9.84]], "Se": [[10.75, 9.62, 0.1], [10.39, 1.07, 4.93], [5.78, 9.51, 4.93], [2.23, 3.63, 11.41], [12.67, 2.7, 7.42], [7.63, 11.42, 1.66], [3.96, 6.24, 4.47], [12.88, 10.53, 6.71], [5.35, 2.1, 9.27], [11.43, 6.24, 6.62], [7.48, 14.43, 11.35], [1.08, 0.61, 0.6], [3.52, 2.31, 2.86], [4.44, 12.55, 9.69], [11.1, 13.24, 1.78], [4.73, 10.12, 13.16], [11.23, 5.04, 13.63], [4.29, 13.08, 1.76], [5.79, 3.13, 5.45], [11.96, 2.47, 2.06], [1.76, 12.26, 7.15], [0.97, 9.95, 9.6], [7.79, 10.66, 12.49], [9.43, 12.11, 5.12], [3.03, 7.57, 11.36], [7.55, 6.85, 6.88], [5.99, 8.99, 9.23], [2.09, 12.94, 12.38], [6.69, 6.19, 11.81], [12.47, 10.11, 3.57]], "Te": [[14.31, 0.54, 10.24], [10.29, 0.15, 9.15], [8.8, 11.42, 8.86], [0.61, 4.57, 0.38], [9.12, 3.26, 7.66], [1.54, 8.45, 6.41], [4.44, 6.07, 0.51], [12.3, 6.57, 2.66], [2.88, 10.08, 2.32], [13.97, 11.67, 14.4], [10.55, 0.93, 13.27], [8.81, 3.44, 11.08], [0.83, 13.85, 3.78], [13.76, 7.6, 12.64], [7.87, 0.72, 2.35], [6.36, 7.96, 1.16], [4.23, 5.38, 8.5], [11.9, 11.01, 10.85], [9.91, 7.75, 11.05], [2.45, 1.68, 6.86], [7.54, 4.11, 0.63], [4.72, 1.71, 13.49], [9.08, 8.75, 3.66], [13.13, 4.58, 10.5], [0.69, 4.66, 5.04], [5.49, 13.47, 5.38]]}}, "density": {"method": "The volume that VASP's r²SCAN+rVV10 gave after the learned potential's quench.", "known_error": "It was about 4% under the measured density in 32 chalcogenide glasses and films.", "g_per_cm3": 4.91}, "thermal_conductivity": {"method": "Calculated by the harmonic theory of Allen and Feldman, in r²SCAN+rVV10 without spin, by our plane-wave PAW DFT code. That relaxed the cell's atoms again at its volume, to 0.003 eV/Å, and found its force constants by perturbation theory, at 300 eV and Γ. They were interpolated to 4×4×4 wavevectors, with the long-ranged forces of the Born charges. A mode's diffusivity sums its couplings to the others by the heat flux, and we gave that sum's delta function a Gaussian's standard deviation of 0.36 meV, which is four spacings of the lower half of the modes. The modes have Bose–Einstein statistics, and the structure is frozen at every temperature. Anharmonicity, the long free paths of sound waves, any electrons' heat and a film's interfaces are left out.", "known_error": "It usually reads low, and it failed its check on changes. For about 35 chalcogenide glasses and films at room temperature, it gave a median of about 0.75 of the measured value, and 0.6 to 1.15 for eight in ten. Most bulk selenides read about 0.7, as did Ge₂Sb₂Te₅, the best-measured film, while one laboratory's films and two Te-rich glasses mostly read high. It followed the changes among bulk Ge–Ga–Se glasses, but among like tellurides it did worse than assuming none. Other temperatures are unchecked, and many such glasses soften or crystallise below 600 K.", "at_300_k_w_per_m_k": 0.147, "along_x_y_and_z_at_300_k_w_per_m_k": [0.158, 0.125, 0.158], "by_temperature_w_per_m_k": {"100 K": 0.135, "150 K": 0.142, "200 K": 0.145, "250 K": 0.146, "300 K": 0.147, "400 K": 0.148, "500 K": 0.148, "600 K": 0.149}}, "dielectric_response": {"method": "Perturbation theory in r²SCAN+rVV10 by our DFT code, on one shifted k-point, with the ions' part from the harmonic modes at Γ. One soft mode can dominate that part in a cell.", "known_error": "These weren't checked against measurements, and defect levels in a quenched cell's gap can inflate them. In 99 chalcogenide cells the electronic constant was a median 6% above that of a method in VASP, and the static one 9%. In this cell, the program warned that the k-points may be too few for this response.", "electronic_dielectric_constant": 10.9, "static_dielectric_constant": 16.9, "mean_born_charges_e": {"As": 0.61, "Ge": 2.23, "Se": -1.82, "Te": -1.06}}, "run_times": ["r²SCAN+rVV10 relaxation, perturbation theory with a field and Allen–Feldman sums in our DFT code (100 atoms): 968 s on 16 vCPUs (AMD EPYC)."]}